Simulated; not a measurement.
{"formula": "Ca5Pd2Au", "space_group": "I4/mcm", "property": "surface energy and work function", "of": {"face": "(1 1 0)", "termination": "half a plane of Ca4Pd2, with Pd at 1.37 Å beneath it as cut"}, "method": {"name": "r²SCAN on a slab", "program": "dft", "known_error": "In our r²SCAN tests, work functions were 0.2 eV too low on average and up to 0.7 (37 faces of 16 crystals), and five elements' mean surface energies within 21% of measurement; compounds' are untested."}, "notes": ["The surface stress is rough: in our test on one face of a metal, it went from 0.8 to 1.9 N/m with the mesh and the thickness.", "The cut leaves half of one plane on each side, and a face that ends in a whole plane can have very different values.", "The cut breaks 12.7 Ca–Ca (3.50 to 3.70 Å), 12.7 Ca–Pd (3.03 to 3.07 Å), 5.1 Ca–Au (3.26 Å) and 2.5 Pd–Pd (2.73 Å) bonds per nm², for the two new faces together.", "The slab is bare and stoichiometric. A learned potential (PET-OMat) chose its cut and starting positions, from which r²SCAN relaxed it. A reconstruction may have been missed, and no other thickness was tried.", "The values leave out spin–orbit coupling."], "values": {"surface_energy_J_per_m2": 0.81, "work_function_eV": 2.73, "tensile_surface_stress_averaged_over_directions_N_per_m": 0.5, "outer_atoms_move_out_from_slab_middle_A": {"Ca": -0.26, "Pd": -0.37}}, "structure": {"cell": {"a": 7.674, "c": 14.467}, "sites": [["Ca", "4c", 0, 0, 0], ["Ca", "16l", 0.1705, 0.6705, 0.1404], ["Pd", "8h", 0.3742, 0.8742, 0], ["Au", "4a", 0, 0, 0.25]], "relaxed_in": "r²SCAN", "starting_structure": "a calculated one from the Alexandria database", "slab": {"atoms": 32, "thickness_A": 10.9, "surface_cell": {"a": 9.04, "b": 9.04, "gamma": 106.3}}}, "ground_state": {"method": "r²SCAN", "program": "dft", "energy_above_hull_meV_per_atom": 0, "magnetic_order": "none"}, "notes_on_the_results": {"notes": ["Another cut of this face gives 0.82 J/m², as the mean of its two sides.", "Another cut of this face gives 0.81 J/m², as the mean of its two sides."]}, "run_times": {"this_property": ["The learned potential PET-OMat, first guess at the structure, which DFT may not use (16 atoms): 7 s on 4 vCPUs (AMD EPYC).", "The learned potential PET-OMat, screening and relaxations of candidate slabs, 3 runs (at most 112 atoms): from 58 s (1 face) to 4.4 min (13 faces) on 16 vCPUs, summing to 6.6 min.", "r²SCAN relaxation in a fixed cell, 7 runs (cell with vacuum): from 21 s (32 atoms, 25 k-points, 5 steps) to 3.1 min (64 atoms, 12 k-points, 10 steps) on 16 vCPUs, summing to 9.4 min.", "r²SCAN single point, 12 runs: from 32 s (32 atoms, 64 k-points, cell with vacuum) to 2.2 min (32 atoms, 48 k-points, cell with vacuum) on 16 vCPUs, summing to 15 min.", "Together these used 8.2 vCPU-hours.", "These runs were for 7 cuts of its faces together."]}}